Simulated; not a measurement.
{"subject": "Diffusion of one Pd adatom on Nb(110)", "series": ["Adatoms on Nb(110), in which the adatom changes", "Pd adatoms on metals' bcc (110) faces, in which the substrate's metal changes"], "substrate": "The cell has Nb₆₄ and one adatom, in 11.41 × 11.41 Å at 109°, and is 22.5 Å high. It was cut from the bcc crystal (a = 3.294 Å in r²SCAN+rVV10), with close-packed rows along x, and its lowest 32 atoms are held. The clean slab was relaxed in each semilocal method, also from one random shake, which found nothing lower by over 0.02 eV. No other reconstruction was tried, whatever the real face does.", "method": {"r²SCAN+rVV10": "Plane-wave PAW in the DFT code, with a cutoff of 450 eV (the middle of a smooth one), 3 × 3 k-points centred on Γ, Gaussian smearing of 0.15 eV extrapolated to zero, and a dipole correction. Sites and saddles were run without spin, unless a test of each found a lower magnetic state. Each site and saddle is converged to 0.03 eV/Å on DFT's own forces, and each saddle's DFT curvature along its path is negative or nearly zero, unless a doubt says otherwise. Forces had an SCF tolerance of 1e-6 eV an atom, which is looser than the default. Each energy had the default, and the program's search for lower electronic states.", "PBEsol": "Converged in the same way at its own lattice constant (-0.7%), with a cutoff of 420 eV. Its points began at r²SCAN+rVV10's, and it had no search of its own for other sites or paths.", "RPBE": "Converged in the same way at its own lattice constant (+1.1%), with a cutoff of 420 eV. Its points began at r²SCAN+rVV10's, and it had no search of its own for other sites or paths.", "search": "The learned potential PET-MAD-S v1.6.0 and then PET-OMAD-S v1.0.0, corrected to this case's 9 r²SCAN+rVV10 points, proposed the structures. From 6 unlike places it found 1 site and traced 2 paths between sites, and 2 exchanges with one surface atom, of which DFT followed the lowest if it came within about 0.6 eV of the hops. Every energy here is DFT's, but which sites a saddle joins, and the stability of each point in other directions, rest on that corrected potential. An exchange that DFT didn't follow can still end far below the adatom's lowest site.", "left_out": "The energies have no zero-point or thermal part, and no spin–orbit coupling. The cell is neutral, and the surface has no defects but those named."}, "known_errors": ["Against 87 measured barriers on flat faces, mostly of metals, r²SCAN+rVV10's median error is 26% (0.08 eV), more often too high than too low, which misses our mark of 20%. Between cases that share an adatom or a substrate and differ by over 0.1 eV, it has the right order in 169 of 186 pairs, with a mean error of 47% of the mean difference. The measurements have errors too, and those of different laboratories sometimes differ severalfold. On the 67 that all three have, the median errors are 25% in r²SCAN+rVV10, 26% in PBEsol and 19% in RPBE.", "Against 26 measured adsorption energies of metal atoms, nearly all on metals, r²SCAN+rVV10's median error is 26% (0.53 eV; always guessing the measured median gives 15%), and it binds too strongly in 21. That misses our mark of 10%.", "A harder search from other starts, begun on another potential, was made for 24 random cases of this sort. It changed none of 31 barriers by over 0.03 eV, and 2 more had a value in only one of the searches. Rearranged structures are only met by chance, and it met one over 0.1 eV below the usual search's lowest in 1 of those cases. In one its lowest site was 1.6 eV (20%) higher.", "In 15 random cases on flat metals, two more layers with a finer k-mesh and more vacuum changed barriers by a mean of 0.01 eV (2% of their mean size) and at most 0.03 eV, and adsorption energies by a mean of 0.04 eV (1% or less of their mean size) and at most 0.14 eV. In 1 case the larger cell gave no barrier. In one more the two cells' lowest sites were unlike structures, 2.8 eV apart.", "In 11 random cases on flat metals, a wider cell changed barriers by a mean of 0.01 eV (3% of their mean size) and at most 0.07 eV, and adsorption energies by a mean of 0.04 eV (1% of their mean size) and at most 0.11 eV. In one more the two cells' lowest sites were unlike structures, 1.1 eV apart."], "meanings": "An adsorption energy is from the clean slab and the free atom, and is negative where the atom binds. A barrier for hopping is the highest saddle on the lowest route that was found from the adatom's lowest site to a copy of it, less that site's energy. A structure counts as rearranged, and not as a site, if an atom of the slab has left its place, or if the adatom lies over 2 Å below where it would touch the slab from above (by covalent radii).", "energies_eV": {"barrier for hopping, in the easiest direction": {"r²SCAN+rVV10": 0.443, "PBEsol": 0.459, "RPBE": 0.412}, "adsorption energy": {"r²SCAN+rVV10": -5.022, "PBEsol": -4.985, "RPBE": -3.993}}, "agreement_between_methods": ["The barrier for hopping spans 0.047 eV among these 3 methods, or 11% of their mean size.", "The adsorption energy spans 1.029 eV among these 3 methods, or 22% of their mean size.", "They agree on the sign of each energy that more than one of them gives."], "rates_per_second": {"about": "At 25, 100, 250 and 400 °C, for crossing one copy of that saddle from the site that its barrier counts from, by transition-state theory with no tunnelling or recrossing. Every method takes r²SCAN+rVV10's prefactors, which treat the adatom alone, on a held slab, as a quantum harmonic oscillator. The prefactors haven't been checked against measurements, and an error of 0.1 eV in a barrier changes a rate 49-fold at 25 °C and 5.6-fold at 400 °C.", "hopping, in the easiest direction": {"prefactor": "1.4e12, 1.4e12, 1.4e12, 1.4e12 (from vibrations of 1.4, 2.9 and 5.0 THz at the site, and 2.8 and 5.0 THz across the saddle)", "r²SCAN+rVV10": "4.7e4, 1.5e6, 7.8e7, 7.0e8", "PBEsol": "2.5e4, 9.1e5, 5.5e7, 5.3e8", "RPBE": "1.6e5, 3.9e6, 1.5e8, 1.2e9", "fastest_over_slowest": "6.2, 4.3, 2.8, 2.2"}}, "routes_in_r²SCAN+rVV10": {"barrier for hopping, in the easiest direction": "Routes of this height span the whole plane. On the corrected potential one of them has 1 move, of 2.9 Å, and advances by (-2.9, 0.0) Å."}, "sites_and_saddles_in_r²SCAN+rVV10": {"lowest site": {"place": "a long bridge (the lattice's own site)", "nearest_neighbours_A": "2 Nb at 2.57, 2 Nb at 2.96", "height_over_the_clean_slab's_outermost_atom_A": 1.94, "most_displaced_atom_of_the_slab": "Nb, by 0.08 Å", "adatom's_Bader_charge_e": -0.78, "adatom's_Hirshfeld_moment_muB": 0.0, "change_in_the_work_function_eV": -0.15, "atoms_around_the_adatom_A": "Pd 0.00 0.00 0.00; Nb 0.99 1.39 -1.92; Nb -0.98 -1.39 -1.92; Nb 1.87 -1.32 -1.87; Nb -1.87 1.32 -1.87; Nb 0.00 0.00 -4.17"}, "saddle of the hop": {"energy_over_the_lowest_site_eV": 0.443, "place": "a short bridge", "nearest_neighbours_A": "2 Nb at 2.53", "height_over_the_clean_slab's_outermost_atom_A": 1.97, "most_displaced_atom_of_the_slab": "Nb, by 0.13 Å", "adatom's_Bader_charge_e": -0.76, "adatom's_Hirshfeld_moment_muB": 0.0, "change_in_the_work_function_eV": -0.14, "adatom's_rough_share_of_the_motion_along_the_path": 0.96, "atoms_around_the_adatom_A": "Pd 0.00 0.00 0.00; Nb 0.53 -1.45 -2.00; Nb -0.53 1.45 -2.00; Nb 2.28 1.33 -1.87; Nb -2.28 -1.33 -1.87; Nb -3.32 1.37 -1.95; Nb 3.32 -1.37 -1.95"}}, "clean_surface": {"work_function_eV": {"r²SCAN+rVV10": 4.67, "PBEsol": 4.6, "RPBE": 4.35}, "top_layer's_d_band_centre_from_the_Fermi_level_eV": {"r²SCAN+rVV10": {"Nb": 0.98}}}, "free_atom": {"moment_muB": {"r²SCAN+rVV10": 0.0, "PBEsol": 0.0, "RPBE": 0.0}}, "run_times": ["r²SCAN+rVV10 relaxation of a bulk metal in the DFT code (1 atoms): 10 s on 8 vCPUs (AMD EPYC).", "r²SCAN+rVV10 relaxation of a clean slab (64 atoms): 424 s on 16 vCPUs (AMD EPYC).", "search for sites and paths on the learned potential PET-MAD-S v1.6.0 (65 atoms): 104 s on 8 vCPUs (Intel Xeon).", "r²SCAN+rVV10 single points that steer the search in the DFT code, 2 runs (65 atoms): 17 to 35 s each on one H100.", "search for sites and paths on the learned potential PET-OMAD-S v1.0.0, corrected to the DFT points so far, 2 runs (65 atoms): 91 to 106 s each on 8 vCPUs (Intel Xeon).", "r²SCAN+rVV10 points that settle a minimum, and its search for lower states, in the DFT code (65 atoms): 46 s on one H100.", "r²SCAN+rVV10 points that settle a saddle, and its search for lower states, in the DFT code (65 atoms): 50 s on one H100.", "r²SCAN+rVV10 single point of a clean slab, with the search for lower states, in the DFT code (64 atoms): 1,320 s on 16 vCPUs (Intel Xeon).", "r²SCAN+rVV10 states of a free atom in the DFT code (1 atoms): 108 s on 8 vCPUs (AMD EPYC).", "r²SCAN+rVV10 single points for the adatom's vibrations in the DFT code, 2 runs (65 atoms): 20 to 22 s each on one H100.", "PBEsol relaxation of a bulk metal in the DFT code (1 atoms): 8 s on 8 vCPUs (AMD EPYC).", "PBEsol relaxation of a clean slab, 2 runs (64 atoms): 22 to 318 s each on 16 vCPUs (AMD EPYC).", "PBEsol single point of a clean slab, with the search for lower states, in the DFT code (64 atoms): 333 s on 16 vCPUs (AMD EPYC).", "PBEsol states of a free atom in the DFT code (1 atoms): 14 s on 8 vCPUs (AMD EPYC).", "PBEsol points that settle a minimum, and its search for lower states, in the DFT code (65 atoms): 36 s on one H100.", "PBEsol points that settle a saddle, and its search for lower states, in the DFT code (65 atoms): 28 s on one H100.", "RPBE relaxation of a bulk metal in the DFT code (1 atoms): 8 s on 8 vCPUs (AMD EPYC).", "RPBE relaxation of a clean slab, 2 runs (64 atoms): 37 to 348 s each on 16 vCPUs (AMD EPYC).", "RPBE single point of a clean slab, with the search for lower states, in the DFT code (64 atoms): 356 s on 16 vCPUs (AMD EPYC).", "RPBE states of a free atom in the DFT code (1 atoms): 18 s on 8 vCPUs (AMD EPYC).", "RPBE points that settle a minimum, and its search for lower states, in the DFT code (65 atoms): 29 s on one H100.", "RPBE points that settle a saddle, and its search for lower states, in the DFT code (65 atoms): 39 s on one H100."]}